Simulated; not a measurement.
{"formula": "Sr2SnO4", "space_group": "P4_2/ncm", "property": "surface energy and band edges", "of": {"face": "(1 1 0)", "terminations": ["Sr2SnO4, with O at 1.74 Å beneath it as cut", "O, with Sr at 0.20 Å beneath it as cut"]}, "method": {"name": "r²SCAN on a slab, with HSE06 for the band edges that are marked so", "program": "dft", "known_error": "In our tests on ten faces, ionisation energies were on average 0.4 eV off in HSE06 and 0.8 in r²SCAN, and up to 1.1 and 1.7 too low (MgO), and seven faces' affinities 0.3 and 0.4 eV off on average, and up to 0.9 and 1.2; the surface energy is untested."}, "notes": ["The band edges are the crystal's own, and leave out the face's states in the gap, which either side may hold.", "The slab's two sides differ, so its energy and stress are their means, and any pair of numbers is in the order of the terminations.", "The slab is bare and stoichiometric. A learned potential (PET-OMat) chose its cut and starting positions, from which r²SCAN relaxed it, with its middle held. A reconstruction may have been missed.", "The values leave out spin–orbit coupling.", "The remaining notes are on the crystal's structure and ground state.", "The gap in r²SCAN is typically 20 to 30% too narrow, by our tests."], "values": {"mean_surface_energy_J_per_m2": 1.08, "ionisation_energy_eV": [4.97, 5.03], "electron_affinity_eV": [1.35, 1.41], "ionisation_energy_hse06_eV": [5.65, 5.71], "electron_affinity_hse06_eV": [1.08, 1.14], "filled_surface_states_above_valence_top_eV": 0.45, "empty_surface_states_below_conduction_bottom_eV": 0.63, "mean_tensile_surface_stress_averaged_over_directions_N_per_m": 1.1, "outer_atoms_move_out_from_slab_middle_A": [{"Sr": -0.21, "O": {"least": -0.19, "greatest": 0.07}, "Sn": -0.07}, {"O": -0.33}]}, "structure": {"origin_choice": 2, "cell": {"a": 5.773, "c": 12.502}, "sites": [["Sr", "8i", 0.0116, 0.0116, 0.1468], ["Sn", "4c", 0, 0, 0.5], ["O", "4a", 0.75, 0.25, 0], ["O", "4e", 0.25, 0.25, 0.4753], ["O", "8i", 0.0364, 0.0364, 0.6628]], "relaxed_in": "r²SCAN", "starting_structure": "a calculated one from the Materials Project", "slab": {"atoms": 140, "thickness_A": 20.4, "surface_cell": {"a": 8.16, "b": 12.5, "gamma": 90.0}}}, "ground_state": {"method": "r²SCAN", "program": "dft", "energy_above_hull_meV_per_atom": 0, "magnetic_order": "none"}, "notes_on_the_results": {"notes": ["The cut breaks 15.7 Sr–O (2.62 to 2.90 Å) and 3.9 Sn–O (2.04 to 2.06 Å) bonds per nm², besides 7.8 Sr–O (3.17 Å) contacts, for the two new faces together.", "The remaining notes are on the crystal's structure and ground state.", "The crystal's relaxation began in space group Pccn with 28 atoms in the primitive cell, and ended within 0.03 Å of the higher symmetry of space group P4_2/ncm."]}, "run_times": {"this_property": ["The learned potential PET-OMat, first guess at the structure, which DFT may not use (28 atoms): 16 s on 4 vCPUs (AMD EPYC).", "The learned potential PET-OMat, screening and relaxations of candidate slabs, 4 runs: from 2.4 min (at most 128 atoms, 1 face) to 13 min (at most 128 atoms, 11 faces) on 16 vCPUs (AMD EPYC), summing to 22 min.", "r²SCAN relaxation in a fixed cell, 6 runs (cell with vacuum): from 16 s (28 atoms, 9 k-points, 4 steps) to 2.1 min (140 atoms, 4 k-points, 6 steps) on 16 vCPUs (AMD EPYC), summing to 5.8 min.", "r²SCAN single point, 6 runs: from 19 s (28 atoms, 9 k-points, cell with vacuum) to 53 s (56 atoms, 3 k-points, cell with vacuum) on 4 vCPUs (AMD EPYC), summing to 3.2 min.", "r²SCAN single point, 7 runs (cell with vacuum): from 27 s (56 atoms, 8 k-points) to 2.5 min (140 atoms, 6 k-points) on 16 vCPUs (AMD EPYC), summing to 8.1 min.", "r²SCAN single point with band energies, 3 runs (cell with vacuum): from 65 s (56 atoms, 16 k-points, bands at 28 k-points) to 5.8 min (140 atoms, 6 k-points, bands at 14 k-points) on 16 vCPUs (AMD EPYC), summing to 9.9 min.", "r²SCAN single point with band energies (28 atoms, 18 k-points, bands at 1 k-point): 17 s on 4 vCPUs (AMD EPYC).", "HSE06 single point with band energies (28 atoms, 18 k-points, bands at 1 k-point): 33 s on 16 vCPUs (AMD EPYC).", "HSE06 single point, 3 runs (cell with vacuum): from 3.5 min (28 atoms, 9 k-points) to 24 min (84 atoms, 2 k-points) on 16 vCPUs (AMD EPYC), summing to 36 min.", "Together these used 22 vCPU-hours.", "These runs were for 3 cuts of its faces together."]}}